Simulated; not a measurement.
{"formula": "CeIrAl", "space_group": "Pnma", "property": "electric field gradients and quadrupole couplings", "method": {"name": "r²SCAN", "program": "dft", "known_error": "These runs use the DFT code's usual PAW data, as the ground state did."}, "notes": ["The gradients are for atoms at rest. Vzz is the tensor's principal value of largest size. A coupling is the size of eQVzz/h, for the isotope's tabulated quadrupole moment Q (Stone, IAEA, INDC(NDS)-0833, 2021).", "Spin–orbit coupling is left out, which can move the gradients at and beside Ce and Ir. In our tests it moved some heavy elements' by next to nothing, and Bi's in Bi₂Se₃ by over half.", "The remaining notes are on the crystal's structure and ground state.", "r²SCAN leaves the 4f electron of trivalent Ce at the Fermi level, which can make an insulator a metal. A partly filled 4f shell has several states in r²SCAN, and a calculation can end in one that is up to 0.1 eV per atom above the lowest."], "caution": "Some of these results are doubtful; see the notes after them.", "values": {"sites": {"Ce": {"Vzz_1e21_V_per_m2": null}, "Ir": {"Vzz_1e21_V_per_m2": 41.7, "asymmetry": 0.03, "isotope": "191Ir", "quadrupole_coupling_size_MHz": 823, "highest_NQR_line_MHz": 411}, "Al": {"Vzz_1e21_V_per_m2": -1.34, "asymmetry": 0.13, "isotope": "27Al", "quadrupole_coupling_size_MHz": 4.74, "highest_NQR_line_MHz": 1.42}}}, "structure": {"cell": {"a": 6.883, "b": 4.33, "c": 7.929}, "sites": [["Ce", "4c", 0.0379, 0.25, 0.1805], ["Ir", "4c", 0.2624, 0.25, 0.8818], ["Al", "4c", 0.1329, 0.25, 0.5607]], "relaxed_in": "r²SCAN", "starting_structure": "a calculated one from the Materials Project"}, "ground_state": {"method": "r²SCAN", "program": "dft", "energy_above_hull_meV_per_atom": 0, "magnetic_order": "antiferromagnetic", "kind_of_order_is_decided_in_this_method": false}, "notes_on_the_results": {"notes": ["In 10²¹ V/m², Vzz comes out as +9.74 (asymmetry 0.20) at Ce. That isn't given as a value, since the f shell may be partly filled, and this calculation can't be relied on for which of its orbitals are filled.", "Among the atoms of Ir, Vzz lies along 2 different directions.", "By Löwdin's projections in the DFT code, Ir's d orbitals hold 8.05 electrons, and dxy + dx²−y² − (dxz + dyz)/2 − dz² is 0.00, with z along the axis of Vzz. These counts move charge from anions to cations, so they compare only between sites with like neighbours, and to about 0.03 electron. A positive imbalance makes Vzz more positive, but uneven p orbitals, which aren't counted, often outweigh it.", "The gradient at Ir is less sure than the known error says.", "At Al, a coarser mesh of k-points may change the gradient by up to a quarter, or by 0.04 × 10²¹ V/m² where it is small.", "The gradients are those of the magnetic state, whose order, uneven filling of the orbitals or slight distortion can give a site a gradient or an asymmetry that the structure's symmetry forbids. Where it makes a site's atoms differ, the largest is given. Vzz runs from +39.5 to +41.7 at Ir, from +7.57 to +9.74 at Ce and from −1.34 to −1.19 at Al. An NQR line leaves out the hyperfine field of that order, which would split it.", "The remaining notes are on the crystal's structure and ground state.", "The magnetic order is undecided, since the lowest states are too close to rank with confidence. DFT often gives a metal weak moments that the real one lacks, so this one's may not be real.", "In its magnetic order, a distortion shifts atoms by up to 0.03 Å, which is averaged out in the structure that is given."]}, "run_times": {"this_property": ["r²SCAN single point with electric field gradients (24 atoms, 400 k-points, spin-polarised): 3.8 min on 16 vCPUs (Intel Xeon).", "r²SCAN single point with electric field gradients on a coarser k-mesh as a check (24 atoms, 192 k-points, spin-polarised): 94 s on 16 vCPUs (Intel Xeon).", "r²SCAN single point (24 atoms, 192 k-points, spin-polarised): 3.6 min on 16 vCPUs (AMD EPYC).", "Together these used 2.4 vCPU-hours."]}}